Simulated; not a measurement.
{"formula": "AlTi2VO6", "space_group": "P1", "property": "electric field gradients and quadrupole couplings", "method": {"name": "r²SCAN+U (U = 1.4 eV on Ti and 1 eV on V)", "program": "dft", "known_error": "In our tests on 74 crystals, none a known magnet or with a U, 83 quadrupole couplings lay typically 10% from the measured ones, but small ones can be far off, and in four salts with nearly degenerate d orbitals Fe's Mössbauer splittings were mostly 1.6 to 3 times too large."}, "notes": ["The gradients are for atoms at rest. Vzz is the tensor's principal value of largest size. A coupling is the size of eQVzz/h, for the isotope's tabulated quadrupole moment Q (Stone, IAEA, INDC(NDS)-0833, 2021). A site's number counts its element's sites in the structure's order.", "The gradients are those of the magnetic state, whose order, uneven filling of the orbitals or slight distortion can give a site a gradient or an asymmetry that the structure's symmetry forbids. Where it makes a site's atoms differ, the largest is given. An NQR line leaves out the hyperfine field of that order, which would split it.", "The remaining notes are on the crystal's structure and ground state.", "In our tests on oxides, the gap in r²SCAN with a U missed measured ones by 0.5 eV on average, and was about as often too wide as too narrow.", "r²SCAN+U can choose the wrong magnetic order, or give one to a crystal that really has none.", "With a U, an order of the d orbitals can distort a crystal far more than it really does."], "caution": "Some of these results are doubtful; see the notes after them.", "structure": {"cell": {"a": 5.04, "b": 5.042, "c": 5.385, "alpha": 62.12, "beta": 89.85, "gamma": 60.13}, "sites": [["Al", "1a", 0, 0, 0], ["Ti", "1a", 0.3008, 0.4037, 0.8977], ["Ti", "1a", 0.7986, 0.4038, 0.3943], ["V", "1a", 0.4975, 0.0058, 0.4958], ["O", "1a", 0.0743, 0.1934, 0.197], ["O", "1a", 0.1865, 0.2, 0.7135], ["O", "1a", 0.3878, 0.5391, 0.1982], ["O", "1a", 0.6106, 0.4792, 0.7167], ["O", "1a", 0.736, 0.8741, 0.199], ["O", "1a", 0.9079, 0.903, 0.712]], "relaxed_in": "r²SCAN+U (U = 1.4 eV on Ti and 1 eV on V)", "starting_structure": "a calculated one from the Alexandria database"}, "values": {"sites": {"Al": {"Vzz_1e21_V_per_m2": -0.25, "asymmetry": 0.94, "Vzz_axis": "at 13° to its shortest bond (to O)", "isotope": "27Al", "quadrupole_coupling_size_MHz": 0.87, "highest_NQR_line_MHz": 0.232}, "Ti1": {"Vzz_1e21_V_per_m2": 4.29, "asymmetry": 0.97, "isotope": "49Ti", "quadrupole_coupling_size_MHz": 25.6, "highest_NQR_line_MHz": 4.94}, "Ti2": {"Vzz_1e21_V_per_m2": 0.86, "asymmetry": 0.65, "isotope": "49Ti", "quadrupole_coupling_size_MHz": 5.16, "highest_NQR_line_MHz": 1.06}, "V": {"Vzz_1e21_V_per_m2": 0.42, "asymmetry": 0.28, "isotope": "51V", "quadrupole_coupling_size_MHz": 0.533, "highest_NQR_line_MHz": 0.113}, "O1": {"Vzz_1e21_V_per_m2": -3.23, "asymmetry": 0.53, "isotope": "17O", "quadrupole_coupling_size_MHz": 2.0, "highest_NQR_line_MHz": 0.571}, "O2": {"Vzz_1e21_V_per_m2": -3.44, "asymmetry": 0.2, "isotope": "17O", "quadrupole_coupling_size_MHz": 2.13, "highest_NQR_line_MHz": 0.634}, "O3": {"Vzz_1e21_V_per_m2": -3.24, "asymmetry": 0.52, "isotope": "17O", "quadrupole_coupling_size_MHz": 2.0, "highest_NQR_line_MHz": 0.574}, "O4": {"Vzz_1e21_V_per_m2": -3.24, "asymmetry": 0.24, "isotope": "17O", "quadrupole_coupling_size_MHz": 2.0, "highest_NQR_line_MHz": 0.594}, "O5": {"Vzz_1e21_V_per_m2": -3.26, "asymmetry": 0.56, "isotope": "17O", "quadrupole_coupling_size_MHz": 2.02, "highest_NQR_line_MHz": 0.574}, "O6": {"Vzz_1e21_V_per_m2": -3.18, "asymmetry": 0.11, "isotope": "17O", "quadrupole_coupling_size_MHz": 1.97, "highest_NQR_line_MHz": 0.589}}}, "ground_state": {"method": "r²SCAN+U", "program": "dft", "energy_above_hull_meV_per_atom": 37, "magnetic_order": "antiferromagnetic"}, "notes_on_the_results": {"notes": ["By Löwdin's projections, Al's p orbital along the axis of Vzz holds 0.45 electrons, and the two across it 0.45 each on average. These counts move charge from anions to cations, so they compare only between sites with like neighbours, and to about 0.03 electron. In our tests an imbalance of under 0.2 electron followed the gradient poorly.", "Where the asymmetry is near 1, Vzz's sign and axis say little.", "The remaining notes are on the crystal's structure and ground state.", "The crystal's structure is within 0.1 Å of space group R3.", "The crystal's relaxation began in space group R3 with 10 atoms in the primitive cell, and didn't keep that symmetry.", "The electrons with a U may settle in several states, and this is the lowest that a search found in this cell."]}, "run_times": {"this_property": ["r²SCAN+U single point with electric field gradients (20 atoms, 216 k-points, spin-polarised): 50 s on 16 vCPUs (AMD EPYC).", "r²SCAN+U single point (20 atoms, 216 k-points, spin-polarised): 66 s on 16 vCPUs (AMD EPYC).", "Together these used 31 vCPU-minutes."]}}